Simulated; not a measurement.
{"formula": "V5W5Si6", "space_group": "Amm2", "property": "Bader charges", "method": {"name": "r²SCAN, with Bader's analysis of the density", "program": "our DFT code", "known_error": "In our tests on over 100 crystals, our DFT code's and VASP's mean charges of an element differed by 0.01 e in the median, and by about 0.3 e at most, in perchlorates, where our DFT code's match a calculation with all the electrons."}, "notes": ["Sites are numbered by element in the order of the structure's list, and are given only where an element's atoms differ by 0.05 e or more.", "A Bader charge is not an oxidation state: in a salt it's usually smaller, and in an alloy it also counts how the atoms share the space.", "Our own script averages the atoms' charges, and gives any maximum of the density on a bond between two like atoms of a non-metal or metalloid to those atoms.", "Electrons between the atoms, as in an electride, count as an atom's unless the density has a maximum there.", "The values leave out spin–orbit coupling.", "The remaining notes are on the crystal's structure and ground state.", "r²SCAN can give a metal moments that are too large, or that the real one lacks, and can choose the wrong order."], "caution": "The crystal's structure or ground state is in some doubt; see the notes after the results.", "structure": {"cell": {"a": 4.832, "b": 12.405, "c": 7.171}, "sites": [["V", "2a", 0, 0, 0], ["V", "8f", 0.2491, 0.1673, 0.2596], ["W", "2b", 0.5, 0, 0.5195], ["W", "4d", 0, 0.1205, 0.6362], ["W", "4e", 0.5, 0.1196, 0.8798], ["Si", "2a", 0, 0, 0.351], ["Si", "2b", 0.5, 0, 0.1614], ["Si", "4d", 0, 0.1983, 0.9607], ["Si", "4e", 0.5, 0.2019, 0.557]], "relaxed_in": "r²SCAN", "starting_structure": "a calculated one from the Alexandria database"}, "values": {"mean_charges_e": {"V": 0.88, "W": 0.26, "Si": -0.95}, "charges_of_unlike_sites_e": {"V1": 1.0, "V2": 0.85, "W1": 0.3, "W2": 0.26, "W3": 0.24, "Si1": -1.0, "Si2": -0.99, "Si3": -0.96, "Si4": -0.9}, "mean_basin_volumes_Å3": {"V": 9.6, "W": 16.0, "Si": 14.5}}, "ground_state": {"method": "r²SCAN", "program": "our DFT code", "energy_above_hull_meV_per_atom": 0, "magnetic_order": "antiferromagnetic", "kind_of_order_is_decided_in_this_method": false}, "notes_on_the_results": {"notes": ["The remaining notes are on the crystal's structure and ground state.", "The magnetic order is undecided, since the lowest states are too close to rank with confidence."]}, "run_times": {"this_property": ["Our DFT code, r²SCAN single point with Bader charges (32 atoms, 245 k-points, spin-polarised): 2.7 min on 16 vCPUs (AMD EPYC)."]}}